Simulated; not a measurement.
{"formula": "K3NaBe2F8", "space_group": "P-3m1", "property": "orbital make-up of the electronic states", "method": {"name": "r²SCAN, with Löwdin's projections of the states", "program": "our DFT code", "known_error": "In our tests on 61 crystals, our DFT code and VASP agreed within 0.05 eV on a centre and 1 point on a share nine times in ten, but another choice of orbitals often changes a share by 10 to 60% of itself, and typically moves a centre by 0.1 eV, or by 0.3 for an early metal's d and 0.7 for a metal's p."}, "notes": ["Our DFT code projects the states on free atoms' orbitals, made orthogonal by Löwdin's method, and our own script averages over energy, so counts and shares are approximate.", "A shell's centre is the mean energy of the middle 80% of its filled states, over all its element's atoms, and its marks are the means around their 10% and 90% points. Its count includes its share of the bonds, so a formally empty shell has one too.", "What a shell has below the lowest energy that is counted, as in the 2s bands of N, O and F, is left out, so its count can be short.", "Energies are from the valence-band top, and states are counted down to −12 eV, or −17 for K 3p. A shell may have gaps between its marks, so its centre is a mean and needn't be a level. Weight in a distant band can pull a mark far out, and the centre too.", "The shares of the highest filled and the lowest empty state are means over any states that are degenerate with them. Those within 0.3 eV can differ, since a flatter band nearby can outweigh that state.", "The remaining notes are on the crystal's structure and ground state.", "The gap of a halide in r²SCAN is typically 25 to 35% too narrow, by our tests."], "caution": "Some of these results are doubtful; see the notes after them.", "values": {"filled_shells": {"K 3p": {"electrons_per_atom": 6.0, "centre_eV": -9.49, "lower_mark_eV": -9.6, "upper_mark_eV": -9.4}, "F 2p": {"electrons_per_atom": 5.7, "centre_eV": -1.34, "lower_mark_eV": -2.9, "upper_mark_eV": -0.2}}, "shares_within_0.3_eV_of_the_valence_band_top_percent": {"F 2p": 99, "the rest": 1}, "shares_within_0.3_eV_of_the_conduction_band_bottom_percent": {"F 2p": 1, "the rest": 99}, "shares_of_the_highest_filled_state_percent": {"F 2p": 99, "the rest": 1}, "shares_of_the_lowest_empty_state_percent": {"the rest": 100}}, "structure": {"cell": {"a": 5.572, "c": 7.141}, "sites": [["K", "1a", 0, 0, 0], ["K", "2d", "1/3", "2/3", 0.3356], ["Na", "1b", 0, 0, 0.5], ["Be", "2d", "1/3", "2/3", 0.7736], ["F", "2d", "1/3", "2/3", 0.9848], ["F", "6i", 0.1831, 0.8169, 0.6903]], "relaxed_in": "r²SCAN", "starting_structure": "a calculated one from the Materials Project"}, "ground_state": {"method": "r²SCAN", "program": "our DFT code", "energy_above_hull_meV_per_atom": 0, "magnetic_order": "none"}, "notes_on_the_results": {"notes": ["The highest energy at which K 3p holds most of the states is −9.35 eV, and the next band begins 5.70 eV above that.", "The rest of the states lies in shells that aren't named, such as most elements' outer s, or in no orbital, as between the atoms. At the conduction-band bottom it is so large that the named shells are a poor description. Most metals' empty p shells aren't projected on, so their neighbours' counts and shares take in part of that weight."]}, "run_times": {"this_property": ["Our DFT code, r²SCAN single point with density of states (14 atoms, 100 k-points, 1,152-point k-mesh for the density of states): 13 s on 16 vCPUs (Intel Xeon)."]}}